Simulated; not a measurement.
{"formula": "RbSb", "space_group": "P2_12_12_1", "property": "formation and cohesive energy", "units": {"formation energy": "eV per atom", "cohesive energy": "eV per atom"}, "notes": ["The measured volume is a single paper's, mostly at room temperature, and other papers' can differ from it by 1 or 2%.", "These energies are for 0 K, without zero-point motion, and without spin–orbit coupling unless their method names it.", "The starting structure is a measured one from the Crystallography Open Database, with 16 atoms in the primitive cell.", "A method without structure_from relaxed the crystal itself. Its time sums all of its runs on this crystal, with any search of magnetic orders. A method with structure_from starts from that ground state, whose runs its time leaves out, and so does one with relaxed_again_from, which then relaxes the crystal by its own method. Runs on elements and free atoms, which many crystals share, are mostly left out too. Machines differ, so like runs' times can differ severalfold. K-points are counted before symmetry."], "calculated": {"the local density approximation": [{"method": "LDA", "program": "our DFT code", "notes": ["Its PAW files were made for PBE, and in tests two programs' LDA formation energies typically differed by 0.01 eV per atom, and by 0.02 in oxides."], "values": {"formation energy": -0.454}, "volume_above_measured_percent": -7.1, "vCPU_hours": 0.33, "longest_run": "Our DFT code, LDA single point (16 atoms, 18 k-points, spin-polarised): 62 s on 4 vCPUs (Intel Xeon)"}], "GGAs": [{"method": "AM05", "program": "VASP 6.6.1", "values": {"formation energy": -0.395}, "volume_above_measured_percent": 3.4}, {"method": "BLYP", "program": "our DFT code", "values": {"formation energy": -0.498}, "volume_above_measured_percent": 15.2, "vCPU_hours": 0.83, "longest_run": "Our DFT code, BLYP single point with band energies (16 atoms, 36 k-points, bands at 66 k-points): 81 s on 16 vCPUs (AMD EPYC)"}, {"method": "PBE", "program": "VASP 6.6.1", "values": {"formation energy": -0.43}, "volume_above_measured_percent": 6.6}, {"method": "PBE", "program": "our DFT code", "values": {"formation energy": -0.433}, "volume_above_measured_percent": 6.6, "vCPU_hours": 0.26, "longest_run": "Our DFT code, PBE single point (16 atoms, 18 k-points, spin-polarised): 39 s on 4 vCPUs (Intel Xeon)"}, {"method": "PBEsol", "program": "our DFT code", "values": {"formation energy": -0.417}, "volume_above_measured_percent": -0.8, "vCPU_hours": 0.53, "longest_run": "Our DFT code, PBEsol single point with band energies (16 atoms, 36 k-points, bands at 72 k-points): 73 s on 16 vCPUs (Intel Xeon)"}, {"method": "PBEsol", "program": "VASP 6.6.1", "values": {"formation energy": -0.412}, "volume_above_measured_percent": -0.8}, {"method": "revPBE", "program": "our DFT code", "values": {"formation energy": -0.434}, "volume_above_measured_percent": 13.4, "vCPU_hours": 0.6, "longest_run": "Our DFT code, revPBE relaxation (16 atoms, 36 k-points, 7 steps): 71 s on 16 vCPUs (Intel Xeon)"}, {"method": "RPBE", "program": "our DFT code", "values": {"formation energy": -0.437}, "volume_above_measured_percent": 15.1, "vCPU_hours": 0.4, "longest_run": "Our DFT code, RPBE single point (16 atoms, 18 k-points, spin-polarised): 73 s on 4 vCPUs (Intel Xeon)"}], "GGAs with dispersion forces": [{"method": "BEEF-vdW", "program": "VASP 6.6.1", "values": {"formation energy": -0.462}, "volume_above_measured_percent": 9.3}, {"method": "optB86b-vdW", "program": "VASP 6.6.1", "values": {"formation energy": -0.469}, "volume_above_measured_percent": -0.8}, {"method": "optB88-vdW", "program": "VASP 6.6.1", "values": {"formation energy": -0.506}, "volume_above_measured_percent": 0.3}, {"method": "PBE+D3", "program": "our DFT code", "values": {"formation energy": -0.41}, "volume_above_measured_percent": -1.3, "vCPU_hours": 0.51, "longest_run": "Our DFT code, PBE+D3 single point (16 atoms, 18 k-points, spin-polarised): 66 s on 4 vCPUs (Intel Xeon)"}, {"method": "rev-vdW-DF2", "program": "VASP 6.6.1", "values": {"formation energy": -0.454}, "volume_above_measured_percent": 0.2}, {"method": "revPBE+D3", "program": "our DFT code", "values": {"formation energy": -0.358}, "volume_above_measured_percent": -1.2, "vCPU_hours": 0.33, "longest_run": "Our DFT code, revPBE+D3 single point (16 atoms, 18 k-points, spin-polarised): 41 s on 4 vCPUs (Intel Xeon)"}, {"method": "rVV10", "program": "VASP 6.6.1", "values": {"formation energy": -0.456}, "volume_above_measured_percent": 2.0}, {"method": "vdW-DF-cx", "program": "VASP 6.6.1", "values": {"formation energy": -0.445}, "volume_above_measured_percent": -1.0}, {"method": "vdW-DF2", "program": "VASP 6.6.1", "values": {"formation energy": -0.524}, "volume_above_measured_percent": 10.1}, {"method": "vdW-DF3-opt2", "program": "VASP 6.6.1", "values": {"formation energy": -0.455}, "volume_above_measured_percent": -1.1}], "meta-GGAs": [{"method": "LAK", "program": "VASP 6.6.1", "values": {"formation energy": -0.55}, "volume_above_measured_percent": 6.5}, {"method": "MS2", "program": "VASP 6.6.1", "values": {"formation energy": -0.44}, "volume_above_measured_percent": 2.1}, {"method": "r²SCAN", "program": "our DFT code", "values": {"formation energy": -0.578, "cohesive energy": 2.22}, "volume_above_measured_percent": 3.0, "vCPU_hours": 0.43, "longest_run": "Our DFT code, r²SCAN single point with band energies (16 atoms, 36 k-points, bands at 4 k-points): 65 s on 4 vCPUs (Intel Xeon)"}, {"method": "r²SCAN", "program": "VASP 6.6.1", "values": {"formation energy": -0.577, "cohesive energy": 2.22}, "volume_above_measured_percent": 3.1}, {"method": "r²SCAN", "program": "ABINIT 10.8.3", "values": {"formation energy": -0.571}, "volume_above_measured_percent": 3.7}, {"method": "r²SCAN+D3", "program": "our DFT code", "values": {"formation energy": -0.572}, "volume_above_measured_percent": -0.7, "vCPU_hours": 0.35, "longest_run": "Our DFT code, r²SCAN+D3 single point (16 atoms, 18 k-points, spin-polarised): 84 s on 4 vCPUs (Intel Xeon)"}, {"method": "r²SCAN+D4", "program": "our DFT code", "values": {"formation energy": -0.543}, "volume_above_measured_percent": 1.1, "vCPU_hours": 0.35, "longest_run": "Our DFT code, r²SCAN+D4 single point (16 atoms, 18 k-points, spin-polarised): 81 s on 4 vCPUs (Intel Xeon)"}, {"method": "r²SCAN+rVV10", "program": "our DFT code", "values": {"formation energy": -0.567, "cohesive energy": 2.38}, "volume_above_measured_percent": -0.8, "vCPU_hours": 0.39, "longest_run": "Our DFT code, r²SCAN+rVV10 single point with band energies (16 atoms, 36 k-points, bands at 4 k-points): 61 s on 4 vCPUs (Intel Xeon)"}, {"method": "r²SCAN+rVV10, corrected for spin–orbit coupling", "program": "our DFT code", "structure_from": "r²SCAN+rVV10", "spin_orbit_shift_from": {"formation energy": "r²SCAN+rVV10+SOC in our DFT code"}, "values": {"formation energy": -0.569}, "vCPU_hours": 0.22, "longest_run": "Our DFT code, r²SCAN+rVV10+SOC single point with band energies (16 atoms, 18 k-points, bands at 12 k-points): 50 s on 16 vCPUs (Intel Xeon)"}, {"method": "r²SCAN, corrected for spin–orbit coupling", "program": "our DFT code", "structure_from": "r²SCAN", "spin_orbit_shift_from": {"formation energy": "r²SCAN+SOC in our DFT code"}, "values": {"formation energy": -0.58}, "vCPU_hours": 0.12, "longest_run": "Our DFT code, r²SCAN+SOC single point with band energies (16 atoms, 18 k-points, bands at 13 k-points): 26 s on 16 vCPUs (AMD EPYC)"}], "hybrid functionals": [{"method": "HSE06", "program": "our DFT code", "values": {"formation energy": -0.492}, "volume_above_measured_percent": 4.0, "vCPU_hours": 1.1, "longest_run": "Our DFT code, r²SCAN single point (16 atoms, 64 k-points): 93 s on 4 vCPUs (Intel Xeon)"}, {"method": "HSE06", "program": "VASP 6.6.1", "values": {"formation energy": -0.489}, "volume_above_measured_percent": 4.0}, {"method": "HSE06+D3", "program": "our DFT code", "values": {"formation energy": -0.493}, "volume_above_measured_percent": -7.1, "vCPU_hours": 1.3, "longest_run": "Our DFT code, HSE06+D3 relaxation (16 atoms, 18 k-points, 6 steps): 76 s on 32 vCPUs (Intel Xeon)"}, {"method": "HSEsol", "program": "our DFT code", "values": {"formation energy": -0.489}, "volume_above_measured_percent": -1.1, "vCPU_hours": 5.1, "longest_run": "Our DFT code, HSEsol relaxation (16 atoms, 18 k-points, 7 steps): 7.5 min on 32 vCPUs (AMD EPYC)"}, {"method": "PBE0", "program": "our DFT code", "values": {"formation energy": -0.514}, "volume_above_measured_percent": 3.6, "vCPU_hours": 1.1, "longest_run": "Our DFT code, PBE0 relaxation (16 atoms, 18 k-points, 5 steps): 57 s on 32 vCPUs (AMD EPYC)"}, {"method": "r²SCAN0", "program": "our DFT code", "values": {"formation energy": -0.613}, "volume_above_measured_percent": 1.6, "vCPU_hours": 1.4, "longest_run": "Our DFT code, r²SCAN0 relaxation (16 atoms, 18 k-points, 5 steps): 90 s on 32 vCPUs (Intel Xeon)"}, {"method": "r²SCANh", "program": "our DFT code", "values": {"formation energy": -0.591}, "volume_above_measured_percent": 2.4, "vCPU_hours": 0.98, "longest_run": "Our DFT code, r²SCAN single point (16 atoms, 64 k-points): 55 s on 4 vCPUs (Intel Xeon)"}, {"method": "HSE06, corrected for spin–orbit coupling", "program": "our DFT code", "structure_from": "HSE06", "spin_orbit_shift_from": {"formation energy": "r²SCAN+SOC in our DFT code"}, "values": {"formation energy": -0.494}, "vCPU_hours": 0.67, "longest_run": "Our DFT code, HSE06+SOC single point (16 atoms, 8 k-points): 62 s on 32 vCPUs (AMD EPYC)"}]}, "without_a_value": [{"methods": ["B3LYP in our DFT code"], "why": "It ran, and gave no value of this that we count. Its report says: Elemental Sb couldn't be calculated in B3LYP, so there is no formation energy."}, {"methods": ["SCAN in VASP"], "why": "Our set-up doesn't run it."}, {"methods": ["revTPSS in VASP"], "why": "It gave no result. The electrons did not reach self-consistency."}, {"methods": ["r²SCAN-L in VASP"], "why": "Our set-up doesn't run it."}, {"methods": ["OFR2 in VASP"], "why": "Our set-up doesn't run it."}]}